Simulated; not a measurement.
{"step": "acac* + O* → CH3C(O)CHC(CH2)O* + OH*", "abbreviations": {"acac": "acetylacetonate, C5H7O2"}, "face": "Mo(111)", "about": "Part of a network of reactions for the thermal atomic layer deposition of Mo on itself. The slab was cut from the crystal at rev-vdW-DF2's lattice (a = 3.149 Å), and is 9.7 Å thick, with its lowest 50% of atoms held. In rev-vdW-DF2 its surface energy is 8% above that of the lowest face that was tried, (110). In rev-vdW-DF2's tests of this slab with Cl, CO and an adatom, a finer k-mesh than the energies' moved an energy of adsorption by up to 0.03 eV (1.5%), a wider cell (where the site was the same) by 0.010 eV (0.6%), and more held layers by 0.06 eV (3.7%), where the percentages are of those energies' mean size.", "method": "Plane-wave PAW DFT in our DFT code. rev-vdW-DF2 made the structures and vibrations, from starts that learned potentials proposed, and r²SCAN+rVV10, optB88-vdW and RPBE are single points on those structures. optB88-vdW is close kin to rev-vdW-DF2, so their agreement shows little, and RPBE has no dispersion, so it binds large fragments too weakly. A star marks what is adsorbed. Each fragment is alone in its cell on a clean face, where a film that grows is crowded and rough. Energies are electronic, with no zero-point energy unless they say so. The slab is Mo84, with its lowest 42 atoms held, in a cell of 1.20 nm² by 27.5 Å, with a dipole correction. Its k-mesh is 2×2 shifted for structures and 3×3 shifted for energies, which are extrapolated from a Gaussian smearing of 0.2 eV. Each energy had a search for lower electronic states. rev-vdW-DF2's also tested for a magnet, and the other methods have spin only where it found one. Wavenumbers are with the slab held still, so by the reduced mass the stretch of a bond to one of its atoms is too low, by up to about half where that atom is much the lighter. Reactants and products are each at their lowest found, and apart, from runs that aren't among those timed here. Atoms count as bonded within 1.22 times the sum of their covalent radii plus 0.1 Å, and hollows of different stacking aren't told apart.", "search": "The learned potential PET-MAD began 18 scans and 40 guesses with the bonds half made, and refined the lowest, which it also tried at 24 other places. Another learned potential climbed from 32 copies of the lowest tops. DFT tried 2 of the lowest paths, and a lower one may exist. Moves between sites and conformers are taken to be faster than the step. One calculator jumped between all these structures, which is the likely cause of any warning on its trajectory's energy.", "known_errors": ["Against 15 barriers of small molecules on Ru, Rh, Ir and NiAl, derived from measurements (three are those of functionals that match molecular beams, one of them RPBE), the mean absolute error was 0.41 eV (46% of the mean size) in rev-vdW-DF2, 0.50 (55%) in r²SCAN+rVV10, 0.35 (39%) in optB88-vdW and 0.16 (18%) in RPBE. On average rev-vdW-DF2 put the 7 from the gas 0.56 eV (77%) too low, the 5 splittings on the surface 0.29 eV (31%) too low and the 3 recombinations 0.28 eV (22%) too high. In rev-vdW-DF2, 29 differences between them of over 0.2 eV (0.87 on average) were 58% off, and 86% had the right sign. So rev-vdW-DF2 missed our pass mark (0.2 eV and 25%, with differences under 50% off and 85% right in sign). RPBE met it. Trends between faces are barely tested. No measured case had a halogen, a precursor or a large ligand, or was on Mo or a silicide.", "A random 162 steps were searched again on PET-MAD alone, about three times as hard and from another seed. In rev-vdW-DF2 its top was over 0.1 eV lower (about 14% of a typical barrier) in 24, and that much higher in 11. Only 10 of the lower ones were converged saddles that lead to the products, and those were at most 0.5 eV lower.", "As a test of the program alone, VASP made r²SCAN+rVV10 single points on the same structures for 1099 steps of smaller fragments without spin. Its barriers differed from our DFT code's by a mean 0.004 eV (0.6% of their mean size), and by at most 0.03."], "outcome": "The top is a saddle that was converged on DFT's forces, with a negative curvature along its mode. DFT relaxations from its two sides gave the structures before and after it. Those could stop at 0.05 eV/Å, so either may be a shelf and no true minimum.", "top_above_the_reactants_eV": {"rev-vdW-DF2": 0.78, "r²SCAN+rVV10": 0.81, "optB88-vdW": 0.84, "RPBE": 0.84, "range": "0.06 eV, 7% of their mean size (0.06 eV without RPBE)"}, "reaction_energy_eV": {"rev-vdW-DF2": 0.25, "r²SCAN+rVV10": 0.14, "optB88-vdW": 0.22, "RPBE": 0.14, "range": "0.11 eV, 59% of their mean size (0.11 eV without RPBE)", "signs": "agree"}, "rates": {"about": "By transition-state theory, at kT/h over the highest in free energy of the top and the two sides, with no tunnelling, diffusion or count of equivalent paths. Where two fragments meet, a constant is per site, and is to be multiplied by both coverages. The adsorbate's atoms vibrate harmonically on a rigid slab, with imaginary modes and those under 50 cm⁻¹ raised to that, which understates the entropy of what is loosely bound.", "°C": [200, 300, 400], "forward": {"rev-vdW-DF2_zero_point_change_to_the_top_eV": -0.17, "rev-vdW-DF2_prefactor_over_the_top_at_300_°C_per_s": "1.3e+12", "log10_rate_constant_per_s": {"rev-vdW-DF2": [5.5, 6.7, 7.5], "r²SCAN+rVV10": [5.3, 6.5, 7.4], "optB88-vdW": [4.9, 6.2, 7.1], "RPBE": [4.9, 6.2, 7.1], "range": [0.6, 0.5, 0.4], "range_without_RPBE": [0.6, 0.5, 0.4]}}, "backward": {"rev-vdW-DF2_zero_point_change_to_the_top_eV": -0.15, "rev-vdW-DF2_prefactor_over_the_top_at_300_°C_per_s": "9.6e+11", "log10_rate_constant_per_s": {"rev-vdW-DF2": [7.9, 8.6, 9.1], "r²SCAN+rVV10": [6.5, 7.4, 8.1], "optB88-vdW": [6.9, 7.8, 8.4], "RPBE": [6.1, 7.1, 7.8], "range": [1.8, 1.5, 1.3], "range_without_RPBE": [1.4, 1.2, 1.0]}}}, "in_rev-vdW-DF2": {"apart": {"acac*": "C to 2 Mo (×2); O to 2 Mo (×2); C to 1 Mo", "O*": "O to 4 Mo", "CH3C(O)CHC(CH2)O*": "C to 1 Mo (×3); O to 2 Mo (×2); C to 2 Mo", "OH*": "O to 2 Mo"}, "along_the_path": {"before": {"eV_against_the_top_on_the_structures_mesh": -0.71, "parting_C10–H13_Å": 1.15, "forming_H13–O15_Å": 2.44, "bonded": "C to 1 Mo (×4); H to 1 Mo (×2); O to 2 Mo (×3)"}, "top": {"eV_against_the_top_on_the_structures_mesh": 0.0, "parting_C10–H13_Å": 1.47, "forming_H13–O15_Å": 1.31, "bonded": "C to 1 Mo (×5); H to 1 Mo; O to 2 Mo (×3)"}, "after": {"eV_against_the_top_on_the_structures_mesh": -0.52, "parting_C10–H13_Å": 2.5, "forming_H13–O15_Å": 0.98, "bonded": "C to 1 Mo (×4); H to 1 Mo; O to 2 Mo (×3)"}}, "at_the_top": {"bonds_to_the_slab_Å": {"C1–Mo(s)": [2.53], "H2–Mo(s)": [2.12], "C5–Mo(s)": [2.29], "O6–Mo(s)": [2.11, 2.16], "C7–Mo(s)": [2.63], "C9–Mo(s)": [2.3], "C10–Mo(s)": [2.36], "O14–Mo(s)": [2.14, 2.2], "O15–Mo(s)": [2.01, 2.07]}, "own_bonds_Å": {"C1–H2": 1.15, "C1–C5": 1.51, "C5–O6": 1.41, "C5–C7": 1.46, "C7–C9": 1.41, "C9–C10": 1.49, "C9–O14": 1.38}, "bader_charge_e": -2.56, "bader_charges_e": {"C1": -0.04, "C5": 0.32, "O6": -1.1, "C7": -0.1, "C9": 0.38, "C10": -0.29, "O14": -1.11, "O15": -1.09}, "work_function_eV": {"clean": 4.27, "with_it": 3.9}, "d_band_centre_of_the_bonded_atoms_when_clean_eV": -0.14, "largest_move_of_a_slab_atom_Å": 0.18, "wavenumbers_cm-1": "1479i 94 172 197 211 218 234 245 257 303 328 346 376 398 410 476 501 539 558 582 627 727 812 831 890 918 979 1002 1045 1144 1177 1205 1281 1313 1339 1363 1381 1440 1499 2438 2942 2943 3010 3025 3053", "structure_Å": "C1 0.00 0.00 2.52; H2 0.92 -0.40 1.96; H3 0.34 0.88 3.08; H4 -0.23 -0.83 3.21; C5 -1.18 0.31 1.63; O6 -1.88 -0.86 1.28; C7 -1.93 1.53 1.89; H8 -1.37 2.29 2.45; C9 -3.31 1.79 1.76; C10 -3.88 3.11 2.17; H11 -3.33 3.55 3.02; H12 -4.95 3.02 2.41; H13 -4.15 4.37 1.46; O14 -4.21 0.83 1.33; O15 -4.57 5.59 1.22; Mo(s) 0.51 0.51 0.09; Mo(s) -1.16 -1.56 -0.63; Mo(s) -3.63 -0.91 0.11; Mo(s) -2.74 3.29 0.11; Mo(s) -4.51 1.41 -0.71; Mo(s) -3.64 5.79 -0.62; Mo(s) -6.14 6.16 0.10"}}, "run_times": ["a search for a fragment's poses with the learned potential PET-MAD (98 atoms): 858 s on 16 vCPUs (AMD EPYC).", "a search for a step's saddles with the learned potential PET-MAD (99 atoms): 1,084 s on 16 vCPUs (AMD EPYC).", "rev-vdW-DF2 search for a saddle and its ends in our DFT code, with the learned potential PET-MAD choosing the steps (99 atoms): 1,089 s on 16 vCPUs (AMD EPYC).", "rev-vdW-DF2 relaxation of a slab in our DFT code (84 atoms): 71 s on 16 vCPUs (Intel Xeon).", "rev-vdW-DF2 single point on a slab in our DFT code, with a search for lower electronic states, 3 runs (84 to 99 atoms): 73 to 1,156 s each on 16 vCPUs (AMD EPYC, Intel Xeon).", "r²SCAN+rVV10 single point on a slab in our DFT code, with a search for lower electronic states, 2 runs (84 to 99 atoms): 220 to 284 s each on 16 vCPUs (AMD EPYC).", "optB88-vdW single point on a slab in our DFT code, with a search for lower electronic states, 2 runs (84 to 99 atoms): 70 to 197 s each on 16 vCPUs (AMD EPYC, Intel Xeon).", "RPBE single point on a slab in our DFT code, with a search for lower electronic states, 2 runs (84 to 99 atoms): 80 to 81 s each on 16 vCPUs (AMD EPYC).", "searches for saddles and their ends with a learned potential, and not DFT (99 atoms): 18 s on one shared H100.", "rev-vdW-DF2 force constants of an adsorbate by finite differences in our DFT code, 3 runs (99 atoms): 830 to 1,072 s each on 16 vCPUs (AMD EPYC, Intel Xeon)."]}